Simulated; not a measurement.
{"formula": "Pd8AuP2", "space_group": "C2/m", "property": "orbital make-up of the electronic states", "method": {"name": "r²SCAN, with Löwdin's projections of the states", "program": "our DFT code", "known_error": "In our tests on 61 crystals, our DFT code and VASP agreed within 0.05 eV on a centre and 1 point on a share nine times in ten, but another choice of orbitals often changes a share by 10 to 60% of itself, and typically moves a centre by 0.1 eV, or by 0.3 for an early metal's d and 0.7 for a metal's p."}, "notes": ["Our DFT code projects the states on free atoms' orbitals, made orthogonal by Löwdin's method, and our own script averages over energy, so counts and shares are approximate.", "A shell's centre is the mean energy of the middle 80% of its filled states, over all its element's atoms, and its marks are the means around their 10% and 90% points. Its count includes its share of the bonds, so a formally empty shell has one too.", "Energies are from the Fermi level, and states are counted down to −12 eV, or −17 for P 3p. A shell may have gaps between its marks, so its centre is a mean and needn't be a level. Weight in a distant band can pull a mark far out, and the centre too.", "Densities of states are of both spins, and are converged to about 5%, except beside narrow peaks and in dips. Those at the Fermi level are averaged over about 0.1 eV, so beside a steep edge they take in its tail.", "The rest of the states lies in shells that aren't named, such as most elements' outer s, or in no orbital, as between the atoms. Most metals' empty p shells aren't projected on, so their neighbours' counts and shares take in part of that weight.", "These states are calculated without spin–orbit coupling, which would split Au 5d."], "values": {"filled_shells": {"Pd 4d": {"electrons_per_atom": 9.2, "centre_eV": -2.94, "lower_mark_eV": -5.3, "upper_mark_eV": -1.1}, "Au 5d": {"electrons_per_atom": 9.7, "centre_eV": -3.86, "lower_mark_eV": -5.1, "upper_mark_eV": -1.4}, "P 3p": {"electrons_per_atom": 3.4, "centre_eV": -5.63, "lower_mark_eV": -7.1, "upper_mark_eV": -1.3}}, "states_at_the_fermi_level_per_eV_per_atom": 0.44, "mean_states_per_eV_per_atom_in_ranges_from_the_fermi_level": {"−1.5 to 0 eV": 0.98, "−0.3 to 0 eV": 0.47, "0 to 0.3 eV": 0.36, "0 to 1.5 eV": 0.35}, "shares_at_the_fermi_level_percent": {"Pd 4d": 55, "P 3p": 20, "Au 5d": 4, "the rest": 21}, "states_at_the_fermi_level_per_eV_per_atom_of_its_element": {"Pd 4d": 0.33, "Au 5d": 0.19, "P 3p": 0.48}}, "structure": {"cell": {"a": 7.278, "b": 10.751, "c": 4.405, "beta": 104.19}, "sites": [["Pd", "4g", 0, 0.2513, 0], ["Pd", "4i", 0.3873, 0, 0.1966], ["Pd", "8j", 0.1969, 0.1306, 0.5905], ["Au", "2a", 0, 0, 0], ["P", "4h", 0, 0.3218, 0.5]], "relaxed_in": "r²SCAN", "starting_structure": "a calculated one from the Alexandria database"}, "ground_state": {"method": "r²SCAN", "program": "our DFT code", "energy_above_hull_meV_per_atom": 15, "magnetic_order": "none"}, "notes_on_the_results": {"notes": ["Within 1.5 eV of the Fermi level the density of states, per eV and atom and averaged over about 0.1 eV, is highest (1.83) at −1.10 eV. Within 1.5 eV of the Fermi level it is lowest (0.29) at the upper end of that range."]}, "run_times": {"this_property": ["Our DFT code, r²SCAN single point with density of states (11 atoms, 288 k-points, 1,815-point k-mesh for the density of states): 60 s on 16 vCPUs (AMD EPYC)."]}}